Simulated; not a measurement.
{"formula": "TiAs2O7", "space_group": "P2_1/c", "property": "dielectric response", "method": {"name": "r²SCAN perturbation theory, at 0 K", "program": "dft", "known_error": "In our tests against measurements, in r²SCAN, electronic permittivities under 5, in transition metals' compounds, were typically 10% off (4 crystals), and static ones under 20 were 4% off (85, mostly measured at room temperature)."}, "notes": ["The indices and the reflectance, at normal incidence, hold well below the gap and above the vibrations, and the polarisability is by Clausius and Mossotti's relation. A single permittivity is a mean over directions, and the single index and the reflectance follow from the mean electronic permittivity. The principal indices are listed lowest first, and the birefringence is their spread.", "Tensors have x along a and y in the plane of a and b, and a Born tensor is that of the atom at its site's listed position, with a row for each direction of the field. An element's sites are numbered in the structure's order.", "The listed frequencies are harmonic, at Γ and transverse, with each degenerate set given once. Stability away from Γ wasn't calculated.", "The remaining notes are on the crystal's structure and ground state.", "In a wide-gap oxide of Ti, V, Nb, Ta, Mo or W, the gap in r²SCAN is typically 0 to 15% below the measured edge of absorption, by our tests."], "values": {"static_permittivity": 13.3, "electronic_permittivity": 3.71, "ionic_permittivity": 9.6, "refractive_index": 1.93, "principal_refractive_indices": [1.905, 1.908, 1.963], "birefringence": 0.058, "reflectance_below_the_gap": 0.1, "electronic_polarisability_Å3_per_formula_unit": 15.5, "static_permittivity_tensor": [[15.3, 0, 0.3], [0, 12.7, 0], [0.3, 0, 11.9]], "electronic_permittivity_tensor": [[3.85, 0, 0.01], [0, 3.63, 0], [0.01, 0, 3.64]], "born_charges_e": [{"site": "Ti", "mean": 6.03, "tensor": [[6.62, 0.56, 1.4], [-0.43, 5.76, -1.03], [-1.28, -0.11, 5.72]]}, {"site": "As1", "mean": 4.55, "tensor": [[4.34, -0.59, -0.78], [0.54, 4.44, 0.82], [0.83, -0.68, 4.86]]}, {"site": "As2", "mean": 4.29, "tensor": [[4.39, -0.29, -0.65], [0.65, 4.57, 0.7], [0.68, -0.48, 3.91]]}, {"site": "O1", "mean": -2.28, "tensor": [[-1.17, -0.16, 0.17], [-0.02, -1.2, 1.09], [0.13, 0.52, -4.46]]}, {"site": "O2", "mean": -2.02, "tensor": [[-2.63, 1.42, -0.23], [1.28, -2.31, 0.26], [-0.12, 0.14, -1.13]]}, {"site": "O3", "mean": -2.2, "tensor": [[-3.16, -1.56, 0.4], [-1.44, -2.21, 0.29], [0.34, 0.22, -1.23]]}, {"site": "O4", "mean": -2.05, "tensor": [[-1.26, -0.15, 0.27], [-0.26, -1.86, 1.06], [0.41, 1.14, -3.04]]}, {"site": "O5", "mean": -1.96, "tensor": [[-1.1, 0.18, -0.11], [0.29, -2.54, 1.19], [-0.48, 1.25, -2.25]]}, {"site": "O6", "mean": -2.13, "tensor": [[-2.75, 1.4, -0.52], [1.34, -2.32, 0.53], [-0.51, 0.42, -1.34]]}, {"site": "O7", "mean": -2.22, "tensor": [[-3.29, 1.64, 0.04], [1.52, -2.33, -0.04], [-0.01, 0.06, -1.04]]}], "infrared_active_frequencies_cm-1": [72, 87, 108, 114, 130, 147, 151, 178, 192, 194, 195, 202, 209, 223, 236, 240, 249, 254, 256, 275, 279, 289, 297, 302, 307, 320, 324, 325, 345, 349, 352, 401, 407, 426, 429, 451, 454, 459, 461, 483, 501, 567, 575, 780, 791, 820, 822, 823, 836, 844, 844, 911, 917, 930, 937, 993, 1000], "permittivity_that_each_adds": [0.0, 0.0, 0.01, 0.04, 0.01, 0.01, 0.07, 0.05, 0.21, 0.02, 0.0, 0.09, 0.03, 0.07, 1.16, 1.23, 1.03, 0.08, 1.17, 0.32, 0.22, 0.16, 0.74, 0.08, 0.0, 0.06, 0.05, 0.16, 0.11, 0.12, 0.0, 0.0, 0.37, 0.04, 0.03, 0.08, 0.1, 0.05, 0.16, 0.21, 0.02, 0.01, 0.02, 0.16, 0.26, 0.18, 0.04, 0.41, 0.13, 0.01, 0.0, 0.01, 0.0, 0.0, 0.01, 0.0, 0.0], "other_optical_frequencies_cm-1": [58, 65, 72, 85, 89, 103, 108, 126, 138, 138, 166, 170, 179, 192, 204, 212, 217, 225, 241, 253, 255, 269, 276, 280, 289, 302, 309, 315, 325, 344, 351, 357, 364, 379, 382, 385, 433, 444, 448, 455, 463, 490, 500, 516, 581, 582, 774, 784, 817, 819, 831, 833, 840, 842, 845, 922, 924, 948, 968, 986], "highest_polar_longitudinal_frequency_cm-1": 1004}, "structure": {"cell": {"a": 5.129, "b": 12.952, "c": 9.63, "beta": 120.93}, "sites": [["Ti", "4e", 0.1394, 0.1535, 0.3454], ["As", "4e", 0.2678, 0.6893, 0.5608], ["As", "4e", 0.3779, 0.0157, 0.6901], ["O", "4e", 0.031, 0.1802, 0.1261], ["O", "4e", 0.1399, 0.5344, 0.2414], ["O", "4e", 0.1832, 0.7417, 0.1787], ["O", "4e", 0.2232, 0.1151, 0.5627], ["O", "4e", 0.3153, 0.5622, 0.6305], ["O", "4e", 0.4087, 0.2252, 0.9265], ["O", "4e", 0.4819, 0.0727, 0.3796]], "relaxed_in": "r²SCAN", "starting_structure": "a measured one from the Crystallography Open Database"}, "ground_state": {"method": "r²SCAN", "program": "dft", "energy_above_hull_meV_per_atom": 0, "magnetic_order": "none"}, "notes_on_the_results": {"notes": ["Of the 9.60 that the ions add to the mean permittivity, 1.23 comes from the vibration at 240 cm⁻¹ (kinetic energy 69% O and 24% Ti), 1.17 from that at 256 cm⁻¹ (58% O and 36% Ti) and 1.16 from that at 236 cm⁻¹ (66% O, 20% Ti and 13% As). The lowest vibration that adds 0.1 or more is at 192 cm⁻¹ (66% O and 31% As), and adds 0.21. The polar vibrations' mean frequency, weighted by what each adds and taken over inverse squares, is 278 cm⁻¹.", "The lowest optical vibration's kinetic energy is 69% O and 21% As, and the highest one's 86% O and 14% As.", "The structure's symmetry forbids piezoelectricity."]}, "run_times": {"this_property": ["r²SCAN DFPT Γ-point phonons, permittivity and Born charges with their ground state (40 atoms, 24 k-points, further k-points of its own for the field's response): 8 s on one H100 GPU."]}}